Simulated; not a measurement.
{"formula": "ZnTiO3", "space_group": "R3c", "property": "electric field gradients and quadrupole couplings", "method": {"name": "r²SCAN", "program": "dft", "known_error": "In our tests on 74 crystals, 83 quadrupole couplings of various elements lay typically 10% from the measured ones, and within 25% four times in five, though small ones can be far off."}, "notes": ["The gradients are for atoms at rest. Vzz is the tensor's principal value of largest size. A coupling is the size of eQVzz/h, for the isotope's tabulated quadrupole moment Q (Stone, IAEA, INDC(NDS)-0833, 2021).", "The remaining notes are on the crystal's structure and ground state.", "A real form can lie above another if it is made at high pressure or temperature. DFT can also misrank two forms, as r²SCAN puts rutile above anatase, and hcp Co above bcc.", "In a wide-gap oxide of Ti, V, Nb, Ta, Mo or W, the gap in r²SCAN is typically 0 to 15% below the measured edge of absorption, by our tests."], "structure": {"cell": {"a": 5.084, "c": 13.745}, "sites": [["Zn", "6a", 0, 0, 0], ["Ti", "6a", 0, 0, 0.2206], ["O", "18b", 0.0431, 0.3434, 0.2833]], "relaxed_in": "r²SCAN", "starting_structure": "a calculated one from the Materials Project"}, "values": {"sites": {"Zn": {"Vzz_1e21_V_per_m2": 3.77, "asymmetry": 0.0, "Vzz_axis": "along c", "isotope": "67Zn", "quadrupole_coupling_size_MHz": 11.1, "highest_NQR_line_MHz": 3.33}, "Ti": {"Vzz_1e21_V_per_m2": 1.82, "asymmetry": 0.0, "isotope": "49Ti", "quadrupole_coupling_size_MHz": 10.9, "highest_NQR_line_MHz": 2.33}, "O": {"Vzz_1e21_V_per_m2": -2.67, "asymmetry": 0.73, "isotope": "17O", "quadrupole_coupling_size_MHz": 1.65, "highest_NQR_line_MHz": 0.457}}}, "ground_state": {"method": "r²SCAN", "program": "dft", "energy_above_hull_meV_per_atom": 35, "magnetic_order": "none"}, "notes_on_the_results": {"notes": ["The remaining notes are on the crystal's structure and ground state.", "Another structure of this formula, one from the Materials Project in space group R-3, lies 26 meV per atom below the crystal."]}, "run_times": {"this_property": ["r²SCAN single point with electric field gradients (10 atoms, 432 k-points): 8 s on 4 vCPUs (AMD EPYC)."]}}